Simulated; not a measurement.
{"formula": "CuSbF5", "space_group": "C2/c", "property": "a calculation that gave no result", "of": {"calculation": "magnetocrystalline anisotropy", "settings": {"functional": "r2SCAN", "self-consistent": false}}, "method": {"name": "magnetocrystalline anisotropy, for the crystal as relaxed in r²SCAN+U+rVV10 (U = 3 eV on Cu)", "program": "dft"}, "notes": ["The remaining notes are on the crystal's structure and ground state.", "In our tests on five chlorides and bromides, the gap in r²SCAN with a U was up to 1.5 eV too narrow. We have tested no fluoride, whose gap may be several eV too narrow.", "r²SCAN+U+rVV10 can choose the wrong magnetic order, or give one to a crystal that really has none."], "caution": "The crystal's structure or ground state is in some doubt; see the notes after the results.", "structure": {"cell": {"a": 7.798, "b": 7.069, "c": 7.483, "beta": 107.49}, "sites": [["Cu", "4a", 0, 0, 0], ["Sb", "4e", 0, 0.4894, 0.25], ["F", "4e", 0, 0.0527, 0.25], ["F", "8f", -0.068, 0.3163, 0.9039], ["F", "8f", 0.2481, -0.0648, 0.5677]], "relaxed_in": "r²SCAN+U+rVV10 (U = 3 eV on Cu)", "starting_structure": "a calculated one from the Alexandria database"}, "ground_state": {"method": "r²SCAN+U+rVV10", "program": "dft", "energy_above_hull_meV_per_atom": 46, "magnetic_order": "antiferromagnetic"}, "notes_on_the_results": {"notes": ["The anisotropy is not settled, since second variation couldn't be solved, and self-consistent runs alone aren't made for an order of so low a symmetry. The finest k-mesh has 48 points, with a smearing of 0.05 eV.", "The remaining notes are on the crystal's structure and ground state.", "The crystal's relaxation moved far from the starting structure."]}, "run_times": {"this_calculation": ["r²SCAN single point with force-theorem magnetic anisotropy, stopped by an error (14 atoms, 48 k-points, spin-polarised): 26 s on 16 vCPUs (AMD EPYC).", "r²SCAN single point (14 atoms, 48 k-points, spin-polarised): 48 s on 4 vCPUs (AMD EPYC).", "pymatgen, Ewald sums of magnetic dipoles: 1 s on 4 vCPUs (AMD EPYC).", "Together these used 10 vCPU-minutes."]}}